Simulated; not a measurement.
{"formula": "Rb2NpPu2Se6", "space_group": "C2/m", "property": "Bader charges", "method": {"name": "r²SCAN+rVV10, with Bader's analysis of the density", "program": "our DFT code", "known_error": "In our tests on over 100 crystals, our DFT code's and VASP's mean charges of an element differed by 0.01 e in the median, and by about 0.3 e at most, in perchlorates, where our DFT code's match a calculation with all the electrons."}, "notes": ["A Bader charge is not an oxidation state: in a salt it's usually smaller, and in an alloy it also counts how the atoms share the space.", "Our own script averages the atoms' charges, and gives any maximum of the density on a bond between two like atoms of a non-metal or metalloid to those atoms.", "The values leave out spin–orbit coupling.", "The remaining notes are on the crystal's structure and ground state.", "A partly filled 5f shell has several states in r²SCAN, and a calculation can end in one that is up to 0.1 eV per atom above the lowest, with another gap and another ranking of the magnetic orders.", "The ground state's moments on neptunium and plutonium are the spins alone, without the orbital moments that spin–orbit coupling brings. The real moments on neptunium and plutonium, and their order, may be quite different, or they may vanish.", "r²SCAN puts the filled 5f levels of neptunium and plutonium too high and the empty ones too low, so the real gap may be much wider than r²SCAN's.", "The ground state's two gaps alone don't show whether spin–orbit coupling has inverted the bands.", "With spin–orbit coupling a gap in r²SCAN+rVV10 is usually too narrow, unless the bands are inverted, so it needn't be nearer the real one than the gap without.", "r²SCAN+rVV10 can choose the wrong magnetic order, or give one to a crystal that really has none."], "values": {"mean_charges_e": {"Rb": 0.81, "Np": 1.9, "Pu": 1.75, "Se": -1.17}, "mean_basin_volumes_Å3": {"Rb": 29.6, "Np": 20.6, "Pu": 21.7, "Se": 38.7}}, "structure": {"cell": {"a": 7.385, "b": 12.651, "c": 8.357, "beta": 107.25}, "sites": [["Rb", "4g", 0, 0.1691, 0], ["Np", "2c", 0, 0, 0.5], ["Pu", "4h", 0, 0.3336, 0.5], ["Se", "4i", 0.2582, 0, 0.3067], ["Se", "8j", 0.2284, 0.1631, 0.6942]], "relaxed_in": "r²SCAN+rVV10", "starting_structure": "a calculated one from the Alexandria database"}, "ground_state": {"method": "r²SCAN+rVV10", "program": "our DFT code", "energy_above_hull_meV_per_atom": 9, "magnetic_order": "ferromagnetic"}, "notes_on_the_results": {"notes": ["The basins leave out 5% of the cell, where the density is under 0.001 electrons per bohr³."]}, "run_times": {"this_property": ["Our DFT code, r²SCAN+rVV10 single point with Bader charges (11 atoms, 144 k-points, spin-polarised): 8.2 min on 16 vCPUs (Intel Xeon)."]}}